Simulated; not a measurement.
{"stack_from_the_bottom_up": "W(110) | Mo-terminated Mo3Al(001)", "subject": "The electrical resistance and the adhesion of a clean, sharp join of two conductors, as at the floor of a via in a chip's wiring.", "series": ["Sharp joins with W(110) (what changes is the other conductor, and with it the match of the lattices)", "Sharp joins with Mo-terminated Mo3Al(001) (what changes is the other conductor, and with it the match of the lattices)"], "method": {"structure": "Plane-wave PAW r²SCAN in our DFT code, at 0 K, with a smooth cutoff centred on 450 eV and no spin–orbit coupling. The slab has 130 atoms and 99 Å², with vacuum beyond it and a dipole correction. Its crystals share one plane lattice, at which each bulk was relaxed along the normal. Each lead's outer planes keep that bulk's spacing, and the upper ones move as one block. The rest was relaxed with 10 k-points in the plane and 0.2 eV of Gaussian smearing, without spin.", "search": "The learned potentials PET-MAD-XS and PET-MAD proposed forms, in 720 relaxations and short anneals. Those varied each crystal's translation and twin, and the number of each lead's atoms at its face (by whole formula units), which come from or go to its bulk. 2 of 2 independent searches ended within 0.01 J/m² of PET-MAD's lowest. r²SCAN relaxed 5 forms, and the lowest that kept both leads' crystals whole is given. The faces, their terminations and orientation, and the repeat were chosen, and not searched. Each material's atoms were kept near their own face, so deeper mixing and reaction weren't tried.", "resistance": "Landauer transmission at zero bias between two semi-infinite perfect crystals, from plane-wave PAW DFT in our DFT code, in r²SCAN, PBEsol, LAK (the meta-GGA of Lebeda, Aschebrock and Kümmel) and PBEsol+SOC (with spin–orbit coupling), all on one structure. The junction's potential comes from a slab of 296 atoms, with about 15 Å or more of each crystal, k-points that span 38 Å or more, a Gaussian smearing of 0.1 eV and no search for lower electronic states. Each crystal's potential comes from a bulk run of its own. The plane waves fade out smoothly around 450 eV in r²SCAN, 330 eV in PBEsol, 570 eV in LAK and 330 eV in PBEsol+SOC. The conductance per area, G, is averaged over the electrons' energies at 300 K, with the atoms at rest, and is summed over 58 inequivalent k-points in r²SCAN, on a fixed mesh of 14×8. With G₁ and G₂ the perfect crystals' ballistic conductances, the specific resistance is 1/G − (1/G₁ + 1/G₂)/2, a formula that takes the arriving electrons' directions to be randomised. 1 fΩ m² is 10⁻¹⁵ Ω m².", "adhesion": "The work of adhesion parts two materials. A bare lead is left with a perfect, pure face, for which any atoms come from or go to its bulk. Each half keeps the stack's plane lattice, and was shaken and relaxed by r²SCAN, with no search for reconstructions. The energies are single points with 18 k-points and 0.15 eV of smearing, extrapolated to none, each with a search for lower electronic states, which tries other magnetic orders in r²SCAN only. PBEsol and RPBE use r²SCAN's structures, scaled evenly to their own mean volume of the two leads."}, "checks_and_errors": {"resistance": "This method missed its lab check. On sharp joins of 27 pairs of elemental metals, the main method differed from the resistances measured in cold, mostly sputtered multilayers by a factor of 1.8 on average, with 16 too high, and several off by over threefold. A magnet counted by a quarter of the sum of its two spins' resistances. Without the 4 pairs that mix most in those samples the mean factor was 1.6. Where two pairs' measurements differ by over 75%, it ordered them rightly 83% of the time. Through a layer of h-BN it was many orders of magnitude under the one measurement, whose transferred sheet may not have been in clean contact. We found no usable measurement for a conducting liner, a residue or a compound's join. As a second code, SIESTA with TBtrans repeated 88 of our smaller junctions in PBEsol, on the same structures and by the same formula. Of those, 53 had a liner or residue, and 81 were drawn at random. It gave no result on 2 more. It hadn't finished 2 more. Our DFT code's whole resistance differed from SIESTA's by a median 1.9%, and by at most 17%.", "adhesion": "Works of adhesion missed our lab check, on 12 similar pairs, nearly all with Cu. Clean cells at 0 K differed from the measurements, most of which were made hot, by 99% of their size on average (10 too high).", "our_tests_of_these_stacks": "In 12 stacks, longer leads with refined k-points moved the resistance by under 4%, but by 9% through graphene. In eight, denser k-points moved the work by under 1%. Relaxing 4 Å more of each lead moved the work by up to 3%, and the resistance by up to 4% in six joins and by 5, 9 and 21% through three crystalline films. In 12 joins drawn at random, a search of twice the effort from another seed found a form over 0.01 J/m² lower once, by 0.02 J/m². Another orientation can change both values far more. ", "limits": "A real join is often rough, mixed or contaminated. A small repeat has no widely spaced misfit dislocations, and fixes the crystals' orientation and strain."}, "layers_in_r²SCAN": {"lower W": {"crystal": "bcc", "surface_cells": 14, "principal_strains_in_the_plane_percent": [1.8, -2.5], "strain_along_the_normal_percent": 0.3}, "upper Mo3Al": {"crystal": "A15", "surface_cells": 4, "principal_strains_in_the_plane_percent": [2.6, -1.8], "strain_along_the_normal_percent": -0.2, "least_angle_between_its_closest_rows_and_those_of_the_crystal_below_deg": 0}, "atoms_added_to_the_lower_and_the_upper_lead's_perfect_face": [-4, 0]}, "resistance": {"by_method": {"r²SCAN": {"specific_resistance_fOhm_m2": 2.42, "conductance_per_fOhm_m2": 0.2565, "perfect_crystal's_ballistic_conductance_per_fOhm_m2": {"lower W": 0.815, "upper Mo3Al": 0.576}, "percent_of_channels_reflected": {"lower W": 68.5, "upper Mo3Al": 55.5}, "percent_that_must_reflect_for_want_of_a_channel_at_the_same_wavevector_of_this_cell": {"lower W": 30.0, "upper Mo3Al": 1.0}, "change_in_the_resistance_on_every_other_k_point_percent": -0.2}, "PBEsol": {"specific_resistance_fOhm_m2": 2.32, "conductance_per_fOhm_m2": 0.2662, "perfect_crystal's_ballistic_conductance_per_fOhm_m2": {"lower W": 0.896, "upper Mo3Al": 0.567}, "percent_of_channels_reflected": {"lower W": 70.3, "upper Mo3Al": 53.1}, "percent_that_must_reflect_for_want_of_a_channel_at_the_same_wavevector_of_this_cell": {"lower W": 37.0, "upper Mo3Al": 0.0}, "change_in_the_resistance_on_every_other_k_point_percent": 2.1}, "LAK": {"specific_resistance_fOhm_m2": 2.56, "conductance_per_fOhm_m2": 0.2426, "perfect_crystal's_ballistic_conductance_per_fOhm_m2": {"lower W": 0.705, "upper Mo3Al": 0.584}, "percent_of_channels_reflected": {"lower W": 65.6, "upper Mo3Al": 58.5}, "percent_that_must_reflect_for_want_of_a_channel_at_the_same_wavevector_of_this_cell": {"lower W": 21.0, "upper Mo3Al": 5.0}, "change_in_the_resistance_on_every_other_k_point_percent": 2.6}, "PBEsol+SOC": {"specific_resistance_fOhm_m2": 2.47, "conductance_per_fOhm_m2": 0.2501, "perfect_crystal's_ballistic_conductance_per_fOhm_m2": {"lower W": 0.768, "upper Mo3Al": 0.567}, "percent_of_channels_reflected": {"lower W": 67.4, "upper Mo3Al": 55.9}, "percent_that_must_reflect_for_want_of_a_channel_at_the_same_wavevector_of_this_cell": {"lower W": 28.0, "upper Mo3Al": 3.0}, "change_in_the_resistance_on_every_other_k_point_percent": 1.3}}, "range_across_methods_as_percent_of_their_mean": 9.8, "what_it_adds_to_a_via_of_10_by_10_nm_in_r²SCAN_ohm": 24.2, "specific_resistance_if_the_join_scattered_every_electron_at_random_from_r²SCAN's_leads_fOhm_m2": 1.48}, "adhesion": {"lower W | upper Mo3Al": {"work_of_adhesion_J_m2": {"r²SCAN": 4.9, "PBEsol": 5.12, "RPBE": 4.26}, "work_functions_of_the_parted_faces_in_r²SCAN_eV": {"lower half": 4.85, "upper half": 4.05}}}, "other_low_forms": [{"r²SCAN_energy_over_the_given_form_J_m2": 0.006, "r²SCAN_specific_resistance_fOhm_m2": 2.41, "doubts": ["Some of these results are doubtful; see the notes after them."], "notes_on_the_results": {"doubts": ["In r²SCAN: a crystal's potential in the slab strays from its bulk's by over 0.15 eV somewhere, so the slab may be too short."]}}], "with_copper_for_comparison": {"Cu(111) | W(110)": {"specific_resistance_fOhm_m2": {"r²SCAN": 3.02, "PBEsol": 2.52, "LAK": 4.1, "PBEsol+SOC": 2.96}, "work_of_adhesion_J_m2": {"r²SCAN": 3.84, "PBEsol": 4.06, "RPBE": 3.1}}, "Cu(111) | Mo-terminated Mo3Al(001)": {"specific_resistance_fOhm_m2": {"r²SCAN": 2.19, "PBEsol": 2.26, "LAK": 2.11}, "work_of_adhesion_J_m2": {"r²SCAN": 3.64, "PBEsol": 3.88, "RPBE": 2.92}}}, "bonds_and_charges_in_r²SCAN": {"lower W | upper Mo3Al": {"spacing_of_the_two_first_layers_A": 0.43, "their_ranges_of_heights_A": [0.15, 0.57], "pairs_of_the_two_materials": {"W-Al": {"shortest_A": 2.53, "within_3.19_A": {"per_nm2": 7.1, "mean_A": 2.7}}, "W-Mo": {"shortest_A": 2.7, "within_3.48_A": {"per_nm2": 52.7, "mean_A": 2.94}}}, "atoms_at_the_interface": {"lower W": {"W": {"atoms": 10}}, "upper Mo3Al": {"Mo": {"atoms": 4}}}}, "the leads' deeper relaxed planes": {"lower W": {"W": {"atoms": 28}}, "upper Mo3Al": {"Al": {"atoms": 8}, "Mo": {"atoms": 24}}}}, "notes": ["The first layers of the lower W and the upper Mo3Al interlock, with mean heights under 0.5 Å apart, so that interface has one mixed layer.", "In r²SCAN, PBEsol, LAK and PBEsol+SOC: a crystal's potential in the slab strays from its bulk's by over 0.15 eV somewhere, so the slab may be too short."], "structure": {"about": "The relaxed slab. Its first 28 atoms and its next 28 are perfect crystal, which the lower and the upper lead continue.", "cell_A": [[6.9508, 0.0, 0.0], [-0.5453, 14.192, 0.0], [0.0, 0.0, 32.0]], "atoms_A": [["W", 0.681, 8.11, 8.747], ["W", 3.203, 7.096, 8.747], ["W", 5.724, 6.082, 8.747], ["W", 1.295, 5.069, 8.747], ["W", 3.816, 4.055, 8.747], ["W", 6.337, 3.041, 8.747], ["W", 1.908, 2.027, 8.747], ["W", 4.429, 1.014, 8.747], ["W", 0.0, 0.0, 8.747], ["W", 1.976, 13.178, 8.747], ["W", 4.497, 12.165, 8.747], ["W", 0.068, 11.151, 8.747], ["W", 2.589, 10.137, 8.747], ["W", 5.111, 9.123, 8.747], ["W", 0.988, 6.589, 6.5], ["W", 3.509, 5.575, 6.5], ["W", 6.031, 4.562, 6.5], ["W", 1.601, 3.548, 6.5], ["W", 4.123, 2.534, 6.5], ["W", 6.644, 1.521, 6.5], ["W", 2.215, 0.507, 6.5], ["W", 4.191, 13.685, 6.5], ["W", -0.239, 12.671, 6.5], ["W", 2.283, 11.658, 6.5], ["W", 4.804, 10.644, 6.5], ["W", 0.375, 9.63, 6.5], ["W", 2.896, 8.617, 6.5], ["W", 5.417, 7.603, 6.5], ["Al", 2.554, 4.563, 22.658], ["Al", 5.893, 8.111, 22.658], ["Al", 2.282, 11.659, 22.658], ["Al", 6.166, 1.015, 22.658], ["Mo", -0.022, 3.674, 22.658], ["Mo", 3.317, 7.222, 22.658], ["Mo", -0.294, 10.77, 22.658], ["Mo", 3.59, 0.126, 22.658], ["Mo", 1.791, 1.904, 22.658], ["Mo", 5.131, 5.452, 22.658], ["Mo", 1.519, 9.0, 22.658], ["Mo", 4.858, 12.548, 22.658], ["Mo", 0.749, 6.337, 23.889], ["Mo", 4.088, 9.885, 23.889], ["Mo", 0.476, 13.433, 23.889], ["Mo", 4.36, 2.789, 23.889], ["Al", 6.03, 4.563, 25.127], ["Al", 2.418, 8.111, 25.127], ["Al", 5.757, 11.659, 25.127], ["Al", 2.691, 1.015, 25.127], ["Mo", 3.388, 5.454, 25.127], ["Mo", -0.223, 9.002, 25.127], ["Mo", 3.116, 12.55, 25.127], ["Mo", 0.049, 1.906, 25.127], ["Mo", 1.72, 3.672, 25.127], ["Mo", 5.06, 7.22, 25.127], ["Mo", 1.448, 10.768, 25.127], ["Mo", 5.332, 0.124, 25.127], ["W", 0.317, 9.516, 15.462], ["W", 4.249, 13.8, 15.462], ["W", 2.283, 11.657, 15.488], ["W", 5.337, 7.502, 15.376], ["W", 2.89, 8.606, 15.452], ["W", 6.03, 4.562, 15.337], ["W", 3.476, 5.557, 15.389], ["W", 1.634, 3.567, 15.389], ["W", 2.221, 0.518, 15.453], ["W", 6.724, 1.622, 15.376], ["W", 0.051, 11.154, 13.28], ["W", 2.57, 10.137, 13.256], ["W", 5.097, 9.133, 13.24], ["W", 0.68, 8.085, 13.251], ["W", 3.164, 7.094, 13.213], ["W", 5.723, 6.086, 13.189], ["W", 1.291, 5.092, 13.218], ["W", 3.82, 4.032, 13.218], ["W", 6.339, 3.038, 13.19], ["W", 1.947, 2.03, 13.213], ["W", 4.431, 1.039, 13.251], ["W", 0.014, -0.01, 13.24], ["W", 1.995, 13.179, 13.256], ["W", 4.515, 12.162, 13.28], ["W", 0.372, 9.63, 11.01], ["W", 2.89, 8.622, 10.995], ["W", 5.406, 7.608, 10.996], ["W", 0.983, 6.592, 10.99], ["W", 3.511, 5.574, 10.99], ["W", 6.031, 4.562, 10.972], ["W", 1.6, 3.55, 10.99], ["W", 4.128, 2.532, 10.99], ["W", 6.656, 1.515, 10.996], ["W", 2.22, 0.502, 10.995], ["W", 4.194, 13.685, 11.01], ["W", -0.239, 12.667, 11.016], ["W", 2.283, 11.658, 11.02], ["W", 4.805, 10.648, 11.016], ["Mo", 0.875, 6.48, 16.132], ["Mo", 4.778, 10.63, 15.559], ["Mo", -0.212, 12.686, 15.559], ["Mo", 4.235, 2.644, 16.131], ["Al", 2.555, 4.563, 17.725], ["Al", 5.984, 8.213, 17.753], ["Al", 2.281, 11.66, 18.013], ["Al", 6.075, 0.914, 17.753], ["Mo", -0.083, 3.617, 17.722], ["Mo", 3.367, 7.208, 17.75], ["Mo", -0.222, 10.849, 17.796], ["Mo", 3.499, 0.097, 17.845], ["Mo", 1.742, 1.917, 17.751], ["Mo", 5.193, 5.509, 17.722], ["Mo", 1.611, 9.029, 17.845], ["Mo", 4.786, 12.469, 17.797], ["Mo", 0.777, 6.362, 18.847], ["Mo", 4.111, 9.878, 18.849], ["Mo", 0.451, 13.44, 18.85], ["Mo", 4.332, 2.763, 18.847], ["Al", 6.03, 4.563, 20.197], ["Al", 2.443, 8.095, 20.236], ["Al", 5.757, 11.659, 20.22], ["Al", 2.666, 1.031, 20.237], ["Mo", 3.395, 5.447, 20.167], ["Mo", -0.206, 9.001, 20.196], ["Mo", 3.121, 12.56, 20.292], ["Mo", 0.026, 1.909, 20.18], ["Mo", 1.714, 3.679, 20.167], ["Mo", 5.083, 7.217, 20.18], ["Mo", 1.442, 10.758, 20.292], ["Mo", 5.315, 0.125, 20.196], ["Mo", 0.747, 6.331, 21.437], ["Mo", 4.091, 9.884, 21.409], ["Mo", 0.472, 13.434, 21.409], ["Mo", 4.362, 2.794, 21.437]]}, "run_times": ["r²SCAN relaxation of a bulk crystal, in our DFT code (1 atoms): 5 s on 8 vCPUs (AMD EPYC).", "r²SCAN relaxation of a bulk crystal, in our DFT code (8 atoms): 6 s on 16 vCPUs (AMD EPYC).", "r²SCAN relaxation of the bulk crystals on their common plane lattice, in our DFT code (8 atoms): 112 s on 16 vCPUs (Intel Xeon).", "search for the stack's forms with the learned potentials PET-MAD-XS and PET-MAD, 2 runs (130 atoms): 1,413 to 1,562 s each on 16 vCPUs (AMD EPYC).", "r²SCAN relaxation of the stack, in our DFT code, 5 runs (130 to 131 atoms): 563 to 1,723 s each on 16 vCPUs (AMD EPYC, Intel Xeon).", "r²SCAN single point of a strained bulk crystal, in our DFT code (1 atoms): 29 s on 16 vCPUs (AMD EPYC).", "r²SCAN single point, in our DFT code, 2 runs (130 atoms): 5,101 to 5,300 s each on 32 vCPUs (AMD EPYC).", "r²SCAN relaxation of one of the parted halves, in our DFT code, 2 runs (64 to 70 atoms): 277 to 352 s each on 16 vCPUs (Intel Xeon).", "r²SCAN single point, in our DFT code, 2 runs (64 to 70 atoms): 656 to 4,976 s each on 16 vCPUs (AMD EPYC 9R45, Intel Xeon).", "PBEsol relaxation of a bulk crystal, in our DFT code (1 atoms): 4 s on 8 vCPUs (AMD EPYC).", "PBEsol relaxation of a bulk crystal, in our DFT code (8 atoms): 10 s on 16 vCPUs (Intel Xeon).", "PBEsol single point, in our DFT code, 2 runs (64 to 70 atoms): 469 to 1,470 s each on 16 vCPUs (Intel Xeon).", "RPBE relaxation of a bulk crystal, in our DFT code (1 atoms): 5 s on 8 vCPUs (AMD EPYC).", "RPBE relaxation of a bulk crystal, in our DFT code (8 atoms): 9 s on 16 vCPUs (AMD EPYC).", "RPBE single point, in our DFT code, 2 runs (64 to 70 atoms): 690 to 938 s each on 16 vCPUs (AMD EPYC, Intel Xeon).", "PBEsol single point, in our DFT code (130 atoms): 63 s on one H100.", "RPBE single point, in our DFT code (130 atoms): 64 s on one H100.", "PBEsol single point of a strained bulk crystal, in our DFT code (1 atoms): 79 s on 16 vCPUs (Intel Xeon).", "RPBE single point of a strained bulk crystal, in our DFT code (1 atoms): 48 s on 16 vCPUs (Intel Xeon).", "r²SCAN transmission in our DFT code, 2 runs (296 atoms): 167 to 211 s each on one H100.", "PBEsol transmission in our DFT code (296 atoms): 128 s on one H100.", "LAK transmission in our DFT code (296 atoms): 232 s on one H100.", "PBEsol+SOC transmission in our DFT code (296 atoms): 846 s on one H100."]}